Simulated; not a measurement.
{"formula": "Zr2GeN", "space_group": "P6_3/mmc", "property": "orbital make-up of the electronic states", "method": {"name": "r²SCAN, with Löwdin's projections of the states", "program": "our DFT code", "known_error": "In our tests on 61 crystals, our DFT code and VASP agreed within 0.05 eV on a centre and 1 point on a share nine times in ten, but another choice of orbitals often changes a share by 10 to 60% of itself, and typically moves a centre by 0.1 eV, or by 0.3 for an early metal's d and 0.7 for a metal's p."}, "notes": ["Our DFT code projects the states on free atoms' orbitals, made orthogonal by Löwdin's method, and our own script averages over energy, so counts and shares are approximate.", "A shell's centre is the mean energy of the middle 80% of its filled states, over all its element's atoms, and its marks are the means around their 10% and 90% points. Its count includes its share of the bonds, so a formally empty shell has one too.", "What a shell has below the lowest energy that is counted, as in the 2s bands of N, O and F, is left out, so its count can be short.", "Energies are from the Fermi level, and states are counted down to −12 eV, or −17 for Ge 4s. A shell may have gaps between its marks, so its centre is a mean and needn't be a level. Weight in a distant band can pull a mark far out, and the centre too.", "Densities of states are of both spins, and are converged to about 5%, except beside narrow peaks and in dips. Those at the Fermi level are averaged over about 0.1 eV, so beside a steep edge they take in its tail.", "The rest of the states lies in shells that aren't named, such as most elements' outer s, or in no orbital, as between the atoms. Most metals' empty p shells aren't projected on, so their neighbours' counts and shares take in part of that weight."], "values": {"filled_shells": {"Zr 4d": {"electrons_per_atom": 2.8, "centre_eV": -3.15, "lower_mark_eV": -6.6, "upper_mark_eV": -0.5}, "Ge 4s": {"electrons_per_atom": 1.4, "centre_eV": -8.85, "lower_mark_eV": -10.5, "upper_mark_eV": -5.6}, "Ge 4p": {"electrons_per_atom": 2.8, "centre_eV": -3.01, "lower_mark_eV": -5.9, "upper_mark_eV": -1.1}, "N 2p": {"electrons_per_atom": 4.0, "centre_eV": -5.5, "lower_mark_eV": -6.3, "upper_mark_eV": -4.4}}, "states_at_the_fermi_level_per_eV_per_atom": 0.39, "mean_states_per_eV_per_atom_in_ranges_from_the_fermi_level": {"−1.5 to 0 eV": 0.33, "−0.3 to 0 eV": 0.39, "0 to 0.3 eV": 0.44, "0 to 1.5 eV": 0.54}, "shares_at_the_fermi_level_percent": {"Zr 4d": 71, "Ge 4p": 19, "N 2p": 5, "Ge 4s": 1, "the rest": 4}, "states_at_the_fermi_level_per_eV_per_atom_of_its_element": {"Zr 4d": 0.55, "Ge 4s": 0.022, "Ge 4p": 0.3, "N 2p": 0.071}}, "structure": {"cell": {"a": 3.29, "c": 13.536}, "sites": [["Zr", "4f", "1/3", "2/3", 0.5929], ["Ge", "2c", "1/3", "2/3", 0.25], ["N", "2a", 0, 0, 0]], "relaxed_in": "r²SCAN", "starting_structure": "a calculated one from the Alexandria database"}, "ground_state": {"method": "r²SCAN", "program": "our DFT code", "energy_above_hull_meV_per_atom": 138, "magnetic_order": "none"}, "notes_on_the_results": {"notes": ["Within 1.5 eV of the Fermi level the density of states, per eV and atom and averaged over about 0.1 eV, is highest (0.67) at +1.10 eV. Within 1.5 eV of the Fermi level it is lowest (0.24) at −1.35 eV."]}, "run_times": {"this_property": ["Our DFT code, r²SCAN single point with density of states (8 atoms, 432 k-points, 2,645-point k-mesh for the density of states): 27 s on 4 vCPUs (AMD EPYC)."]}}